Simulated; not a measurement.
{"formula": "TiRh3", "space_group": "Pm-3m", "property": "relaxed structure and ground state", "method": {"name": "rev-vdW-DF2", "program": "VASP 6.6.1", "in_general": "The crystal is relaxed with density functional theory in VASP, a plane-wave PAW code, using rev-vdW-DF2, a nonlocal van der Waals functional, with spin. DFT starts from a learned potential's guess (PET-MAD or PET-OMat) where that lies near the starting structure, and from the starting structure too where the guess goes far. A few collinear magnetic orders are tried wherever a moment survives, and the relaxation keeps the starting symmetry unless such an order lowers it. All this is at 0 K, for perfectly ordered crystals, without zero-point energy, spin–orbit coupling or a Hubbard U. VASP gives the energies, forces and stresses, and our own optimiser moves the atoms and the cell, with the stress corrected for the finite cutoff."}, "values": {"volume_Å3_per_atom": 14.0, "density_g_per_cm3": 10.58, "formation_energy_eV_per_atom": -0.638, "band_gap_eV": 0.0, "magnetic_order": "none"}, "structure": {"cell": {"a": 3.825}, "sites": [["Ti", "1a", 0, 0, 0], ["Rh", "3c", 0, 0.5, 0.5]], "relaxed_in": "rev-vdW-DF2", "starting_structure": "a measured one from the Crystallography Open Database", "before_relaxation": {"space_group": "Pm-3m", "cell": {"a": 3.822}, "sites": [["Ti", "1a", 0, 0, 0], ["Rh", "3c", 0, 0.5, 0.5]]}}, "measured": ["Measured at an unlisted temperature: a = 3.822 Å (Transactions of the American Institute of Mining, Metallurgical and Petroleum Engineers 215, 976, 1959; COD 1537861). The relaxed volume is 0.2% larger."], "notes_on_the_results": {"notes": ["Relaxed TiRh₃: space group Pm-3m, 4 atoms in the primitive cell, 14.00 Å³ per atom, 10.58 g/cm³", "Neighbours: Ti has 12 Rh at 2.71 Å [cuboctahedron]. Rh has 4 Ti at 2.71 Å and 8 Rh at 2.71 Å [cuboctahedron]. The shortest Ti–Ti distance is 3.83 Å.", "Formation energy: −0.638 eV per atom, from ω-Ti (space group P6/mmm; rev-vdW-DF2 puts this form 11 meV per atom lower than hcp Ti) and fcc Rh (space group Fm-3m).", "Magnetism: no moments. No lower state came from starting with parallel or opposed spins.", "Band gap (rev-vdW-DF2): none, so it is a metal. The density of states at the Fermi level, averaged over about 0.1 eV, is 0.89 per eV per atom."]}, "run_times": {"this_calculation": ["VASP, rev-vdW-DF2 single point, 9 runs (light settings): from 14 s (4 atoms, 5×5×5 k-mesh, spin-polarised) to 91 s (8 atoms, 6×6×6 k-mesh, spin-polarised) on 16 vCPUs, summing to 6.3 min.", "The learned potential PET-OMat, finite-difference Hessian to precondition DFT's relaxation, 2 runs (4 atoms): 6 to 7 s each on 4 vCPUs (Intel Xeon).", "VASP, rev-vdW-DF2 relaxation, 2 runs (4 atoms, 3 steps): 49 s (500 k-points) and 1.7 min (2,048 k-points) on 16 vCPUs (AMD EPYC).", "VASP, rev-vdW-DF2 single point with band energies (4 atoms, 864 k-points, bands at 85 k-points): 49 s on 16 vCPUs (AMD EPYC).", "Together these used 2.6 vCPU-hours."]}}